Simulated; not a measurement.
{"formula": "Rb2ZrSi2O7", "space_group": "P2_1/m", "property": "spin–orbit splittings at the band edges", "method": {"name": "r²SCAN with spin–orbit coupling", "program": "dft", "known_error": "In our tests on 11 semiconductors with no atom heavier than tellurium, r²SCAN's split-off energies were typically 5% under the measured ones (in Carrier and Wei, arXiv:cond-mat/0403409), while its gaps are usually too narrow, and its spin splittings have had only one test against measurement (Sakano et al., arXiv:1205.3005)."}, "notes": ["The bands, and so the gap, were made self-consistent with spin–orbit coupling, with no atom moved.", "The crystal has an inversion, which with time reversal keeps every level twofold, so no band's spins are split.", "The remaining notes are on the crystal's structure and ground state.", "The gap in r²SCAN is typically 20 to 30% too narrow, by our tests."], "values": {"r²SCAN_gap_without_the_coupling_eV": 5.15, "r²SCAN_gap_with_the_coupling_eV": 5.14, "valence_top_at": "Γ", "conduction_bottom_at": "Γ", "valence_spin_splitting_meV": 0, "valence_spin_splitting_coefficient_α_eV_Å": 0, "conduction_spin_splitting_meV": 0, "conduction_spin_splitting_coefficient_α_eV_Å": 0}, "structure": {"cell": {"a": 7.225, "b": 5.653, "c": 9.051, "beta": 107.55}, "sites": [["Rb", "2e", 0.1861, 0.25, 0.0431], ["Rb", "2e", 0.3035, 0.25, 0.4697], ["Zr", "2e", 0.7712, 0.25, 0.2384], ["Si", "2e", 0.5684, 0.25, 0.8251], ["Si", "2e", 0.904, 0.25, 0.6666], ["O", "2e", 0.6886, 0.25, 0.6956], ["O", "2e", 0.7236, 0.25, 0.9961], ["O", "2e", 0.8497, 0.25, 0.4794], ["O", "4f", 0.0151, 0.0123, 0.7457], ["O", "4f", 0.4376, 0.0122, 0.7871]], "relaxed_in": "r²SCAN", "starting_structure": "a guess, made by putting other elements into another crystal's structure, and relaxing or resizing it with learned potentials"}, "ground_state": {"method": "r²SCAN", "program": "dft", "energy_above_hull_meV_per_atom": 0, "magnetic_order": "none"}, "notes_on_the_results": {"notes": ["Without the coupling, neither edge is a threefold level that lies clear of the other bands, so no split-off energy is given."]}, "run_times": {"this_property": ["r²SCAN+SOC single point with band energies (24 atoms, 24 k-points, with a search for the band edges over many further k-points): 28 s on 16 vCPUs (Intel Xeon)."]}}